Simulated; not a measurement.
{"formula": "LaIrO3", "space_group": "Pnma", "property": "Seebeck coefficient against doping and temperature", "of": {"carriers": "electrons"}, "method": {"name": "Boltzmann equation at a constant relaxation time, on HSE06's bands with spin–orbit coupling, as our own script fitted them to its levels and r²SCAN's", "program": "The DFT code and BoltzTraP2 26.3.1", "known_error": "In our only tests with gaps over 1 eV in r²SCAN, on three oxides and TiCoSb, whose gaps reach 2.2 eV, it fell short of all 14 measured coefficients, typically by a third."}, "notes": ["BoltzTraP2 interpolated the bands from 172 k-points that symmetry leaves distinct, and misses further points near the edges by about 2 meV.", "Each mass is that of one parabolic band with as many electrons and the same conductivity or Seebeck coefficient.", "The values without an axis are for grains of all orientations side by side.", "While one sign of carrier conducts, the coefficient depends on how the relaxation time changes with energy, and not on its length. The second set of values has scattering in proportion to the density of states, which in doped crystals missed measurements by more, nearly always falling short, and sometimes had the wrong sign.", "Doping only moves the Fermi level in the static crystal's bands, which is crude at 10²¹ per cm³. Phonon drag and polarons are left out, and whether the crystal can be so doped or so heated isn't calculated.", "The remaining notes are on the crystal's structure and ground state.", "In our tests on compounds of Rh, Ir, Pd, Pt or Au with oxygen or a halogen, the gap in r²SCAN was typically 30 to 50% narrower than HSE06's, which may itself be too wide."], "caution": "Some of these results are doubtful; see the notes after them.", "values": {"net_doping_per_cm3": [1e+18, 1e+19, 1e+20, 1e+21], "seebeck_coefficient_microvolt_per_K": {"300 K": [-616, -419, -233, -100], "600 K": [-738, -540, -345, -173], "900 K": [-801, -603, -406, -219]}, "seebeck_coefficient_with_scattering_by_density_of_states_microvolt_per_K": {"300 K": [-531, -335, -156, -43], "600 K": [-649, -451, -259, -109], "900 K": [-726, -528, -333, -164]}, "seebeck_coefficient_by_axis_microvolt_per_K": {"a": {"300 K": [-614, -417, -230, -95], "600 K": [-732, -534, -339, -167], "900 K": [-795, -597, -400, -214]}, "b": {"300 K": [-590, -395, -225, -218], "600 K": [-834, -636, -444, -260], "900 K": [-884, -686, -487, -285]}, "c": {"300 K": [-620, -423, -236, -94], "600 K": [-732, -534, -339, -164], "900 K": [-792, -594, -397, -210]}}, "conductivity_over_relaxation_time_1e18_per_ohm_m_s": {"300 K": [0.018, 0.18, 1.8, 16], "600 K": [0.017, 0.17, 1.7, 16], "900 K": [0.016, 0.16, 1.6, 16]}, "conductivity_over_relaxation_time_by_axis_1e18_per_ohm_m_s": {"a": {"300 K": [0.028, 0.28, 2.7, 24], "600 K": [0.025, 0.25, 2.4, 23], "900 K": [0.023, 0.23, 2.3, 22]}, "b": {"300 K": [0.0021, 0.021, 0.18, 2.1], "600 K": [0.0028, 0.028, 0.29, 3.8], "900 K": [0.0041, 0.041, 0.42, 4.9]}, "c": {"300 K": [0.025, 0.25, 2.5, 23], "600 K": [0.023, 0.23, 2.3, 21], "900 K": [0.021, 0.21, 2.1, 20]}}, "fermi_level_above_the_conduction_band_bottom_eV": {"300 K": [-0.11, -0.05, 0.01, 0.12], "600 K": [-0.3, -0.18, -0.05, 0.1], "900 K": [-0.51, -0.33, -0.15, 0.06]}, "conductivity_mass_in_electron_masses": {"300 K": [1.5, 1.5, 1.6, 1.7], "600 K": [1.7, 1.7, 1.7, 1.8], "900 K": [1.8, 1.8, 1.8, 1.8]}, "seebeck_mass_in_electron_masses": {"300 K": [2.6, 2.6, 2.7, 3.6], "600 K": [3.3, 3.3, 3.4, 3.8], "900 K": [3.6, 3.6, 3.6, 3.8]}, "highest_power_factor_over_relaxation_time_1e10_W_per_m_K2_s": {"300 K": 16, "600 K": 48, "900 K": 75}, "doping_at_that_power_factor_per_cm3": {"300 K": 1e+21, "600 K": 1e+21, "900 K": 1e+21}, "seebeck_coefficient_at_that_power_factor_microvolt_per_K": {"300 K": -100, "600 K": -173, "900 K": -219}, "gap_of_these_bands_eV": 2.16}, "structure": {"cell": {"a": 5.897, "b": 7.928, "c": 5.446}, "sites": [["La", "4c", 0.0715, 0.25, 0.4775], ["Ir", "4a", 0, 0, 0], ["O", "4c", 0.4703, 0.25, 0.6044], ["O", "8d", 0.1978, 0.5509, 0.6866]], "relaxed_in": "r²SCAN", "starting_structure": "a calculated one from the Alexandria database"}, "ground_state": {"method": "r²SCAN", "program": "dft", "energy_above_hull_meV_per_atom": 75, "magnetic_order": "none"}, "notes_on_the_results": {"notes": ["The bands are r²SCAN's, corrected by a fit to HSE06's own levels at 38 k-points. Near the edges the fit misses a point that is left out of it by about 5 meV, on average.", "The bands have a gap of 2.16 eV, against a gap of 1.02 eV in r²SCAN with spin–orbit coupling. HSE06 places f bands only roughly, so these results would be unreliable if the narrow f bands of La lay near a band edge, which this calculation doesn't tell.", "Within 0.3 eV of their bottom, the conduction bands have minima at Γ (one valley), at the zone-boundary point k = (0, 0.5, 0) (one valley, 0.06 eV higher), at the zone-boundary point k = (0.5, 0, 0.5) (one valley, 0.18 eV higher) and at Γ (one valley, 0.26 eV higher). Here k is in the reciprocal axes of the conventional cell. Valleys with a barrier of under 15 meV between them count as one.", "The highest power factor is sought among the dopings of 10¹⁷ to 10²¹ per cm³ that give the coefficient the carriers' own sign, and leave the Fermi level within 0.5 eV of the gap. At 300, 600 and 900 K it is still rising at one of those limits."]}, "run_times": {"this_property": ["r²SCAN+SOC single point with band energies, 6 runs (20 atoms, 36 k-points): from 14 s (bands at 3 k-points) to 38 s (bands at 63 k-points) on 16 vCPUs (AMD EPYC), summing to 2.8 min.", "Gaussian-process model of a hybrid's correction to the bands, 3 runs: 2 s each on 4 vCPUs (AMD EPYC), summing to 6 s.", "HSE06+SOC single point with band energies, 5 runs (20 atoms, 3×3×3 k-mesh, bands at 6 k-points, light settings): 52 s to 1.7 min each on 32 vCPUs (AMD EPYC), summing to 6.2 min.", "BoltzTraP2, band interpolation and Boltzmann transport (20 atoms, 10 bands, 172 irreducible k-points): 5 s on 4 vCPUs (AMD EPYC).", "BoltzTraP2, band interpolation and search for valleys (20 atoms, 10 bands, 172 irreducible k-points): 2 s on 4 vCPUs (AMD EPYC).", "Together these used 4.1 vCPU-hours."]}}